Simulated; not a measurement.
{"formula": "Ba3Bi2MgO9", "space_group": "P-3m1", "property": "phonon spectrum", "method": {"name": "harmonic phonons by finite displacements in r²SCAN", "program": "Our DFT code for the forces and phonopy 4.13 for the interpolation, with our own scripts for the force constants and sums", "known_error": "In our tests of r²SCAN, 11 of 136 crystals with a measured structure had an imaginary mode, and in 7 crystals whose lowest mode was at 20i to 73i cm⁻¹, VASP's lay within 9 cm⁻¹ of it."}, "notes": ["The force constants are from frozen waves at 4 distinct wavevectors, on a superlattice that is at least 11 Å across. The softest waves were calculated again with more k-points.", "The electrons are smeared by 0.15 eV, which weakens any anomaly that comes from the Fermi surface.", "The zone's boundary is listed only where a wave doubles the cell.", "In a metal an imaginary mode can depend on the functional: in our test on a compound without moments, one of about 70i cm⁻¹ in r²SCAN was a real 75 in PBEsol.", "The k-points can move a metal's low modes far: in our tests a denser mesh raised one by half in one metal, and made a large imaginary one real in another.", "The dispersion's lines are in the reciprocal axes of the conventional cell, and run from Γ up to the wave that doubles the primitive cell. A point with * is interpolated, which is least sure for the lowest branches, and can make a real mode imaginary.", "A negative frequency is an imaginary one.", "The vibrations are calculated without spin–orbit coupling, which can shift them with such heavy atoms."], "caution": "Some of these results are doubtful; see the notes after them.", "values": {"has_imaginary_modes": true, "most_imaginary_frequency_cm-1": -73, "most_imaginary_at": "A", "highest_frequency_cm-1": 678, "optical_frequencies_at_gamma_cm-1": [61, 72, 72, 84, 89, 89, 95, 95, 97, 98, 111, 111, 115, 115, 117, 185, 187, 187, 192, 206, 206, 206, 206, 217, 283, 283, 287, 296, 296, 298, 298, 332, 347, 460, 460, 545, 545, 570, 584, 584, 656, 676], "frequencies_at_zone_boundary_cm-1": {"A": [-73, -73, -64, 55, 55, 68, 68, 88, 102, 102, 105, 110, 117, 119, 119, 128, 128, 154, 155, 174, 176, 176, 218, 218, 225, 225, 261, 261, 288, 296, 296, 297, 310, 310, 330, 379, 444, 444, 554, 554, 579, 579, 629, 656, 674], "M": [33, 71, 73, 77, 84, 87, 88, 90, 93, 106, 110, 126, 132, 136, 141, 145, 150, 152, 173, 190, 195, 198, 219, 235, 239, 240, 252, 256, 266, 272, 277, 303, 309, 343, 361, 375, 448, 532, 535, 556, 582, 596, 643, 653, 674], "L": [74, 75, 77, 84, 84, 88, 88, 92, 93, 110, 115, 117, 118, 132, 143, 145, 151, 158, 168, 192, 193, 209, 224, 224, 236, 241, 263, 267, 267, 269, 270, 295, 295, 353, 357, 367, 460, 528, 546, 560, 588, 597, 631, 654, 675]}, "dispersion_cm-1": {"(ζ, 0, 0)": {"ζ = 0": [0, 0, 0, 61, 72, 72, 84, 89, 89, 95, 95, 97, 98, 111, 111, 115, 115, 117, 185, 187, 187, 192, 206, 206, 206, 206, 217, 283, 283, 287, 296, 296, 298, 298, 332, 347, 460, 460, 545, 545, 570, 584, 584, 656, 676], "ζ = 1/4*": [47, 48, 51, 79, 83, 88, 91, 91, 92, 96, 98, 111, 115, 120, 124, 127, 141, 147, 175, 182, 193, 194, 206, 213, 222, 224, 257, 268, 270, 286, 289, 298, 305, 307, 348, 363, 454, 487, 550, 555, 575, 583, 609, 657, 677], "ζ = 1/2": [33, 71, 73, 77, 84, 87, 88, 90, 93, 106, 110, 126, 132, 136, 141, 145, 150, 152, 173, 190, 195, 198, 219, 235, 239, 240, 252, 256, 266, 272, 277, 303, 309, 343, 361, 375, 448, 532, 535, 556, 582, 596, 643, 653, 674]}, "(ζ, ζ, 0)": {"ζ = 0": [0, 0, 0, 61, 72, 72, 84, 89, 89, 95, 95, 97, 98, 111, 111, 115, 115, 117, 185, 187, 187, 192, 206, 206, 206, 206, 217, 283, 283, 287, 296, 296, 298, 298, 332, 347, 460, 460, 545, 545, 570, 584, 584, 656, 676], "ζ = 1/3*": [72, 78, 78, 81, 85, 85, 96, 98, 98, 105, 112, 112, 124, 124, 129, 151, 156, 156, 197, 211, 213, 213, 216, 216, 238, 238, 239, 265, 265, 267, 288, 288, 294, 354, 373, 373, 464, 523, 523, 578, 578, 597, 650, 650, 675], "ζ = 1/2": [33, 71, 73, 77, 84, 87, 88, 90, 93, 106, 110, 126, 132, 136, 141, 145, 150, 152, 173, 190, 195, 198, 219, 235, 239, 240, 252, 256, 266, 272, 277, 303, 309, 343, 361, 375, 448, 532, 535, 556, 582, 596, 643, 653, 674]}, "(0, 0, ζ)": {"ζ = 0": [0, 0, 0, 61, 72, 72, 84, 89, 89, 95, 95, 97, 98, 111, 111, 115, 115, 117, 185, 187, 187, 192, 206, 206, 206, 206, 217, 283, 283, 287, 296, 296, 298, 298, 332, 347, 460, 460, 545, 545, 570, 584, 584, 656, 676], "ζ = 1/4*": [-38, -29, -29, 34, 34, 62, 80, 80, 90, 99, 99, 101, 116, 116, 124, 124, 125, 131, 172, 181, 181, 186, 207, 207, 219, 219, 265, 275, 275, 290, 291, 291, 307, 307, 316, 372, 452, 452, 550, 550, 582, 582, 593, 659, 677], "ζ = 1/2": [-73, -73, -64, 55, 55, 68, 68, 88, 102, 102, 105, 110, 117, 119, 119, 128, 128, 154, 155, 174, 176, 176, 218, 218, 225, 225, 261, 261, 288, 296, 296, 297, 310, 310, 330, 379, 444, 444, 554, 554, 579, 579, 629, 656, 674]}}, "density_of_states": {"bin_width_cm-1": 40, "percent_of_modes": [1, 7, 20, 11, 8, 10, 9, 8, 3, 3, 0, 3, 1, 4, 6, 1, 5], "percent_imaginary": 0.5}, "mean_frequency_cm-1": null, "zero_point_energy_meV_per_atom": null, "vibrational_entropy_J_per_K_mol_atoms": null, "isochoric_heat_capacity_J_per_K_mol_atoms": null}, "structure": {"cell": {"a": 5.932, "c": 7.28}, "sites": [["Ba", "1a", 0, 0, 0], ["Ba", "2d", "1/3", "2/3", 0.3409], ["Bi", "2d", "1/3", "2/3", 0.8212], ["Mg", "1b", 0, 0, 0.5], ["O", "3e", 0.5, 0, 0], ["O", "6i", 0.1659, 0.8341, 0.6682]], "relaxed_in": "r²SCAN", "starting_structure": "a calculated one from the Alexandria database"}, "ground_state": {"method": "r²SCAN", "program": "our DFT code", "energy_above_hull_meV_per_atom": 0, "magnetic_order": "none"}, "notes_on_the_results": {"notes": ["There are imaginary modes at 1 of the 4 wavevectors that were calculated. The lowest calculated mode is 73i cm⁻¹ at A. It has 99% of its kinetic energy on O. O moves furthest. So the crystal, as calculated, would distort at 0 K, unless zero-point motion prevents it. Heat can make such a structure stable, which harmonic phonons can't show.", "The sums over the modes don't count as values, since they need every mode to be real. With every imaginary mode, which is 0.5% of all, taken as a real one of the same size, the sums over the zone give a mean frequency of 260 cm⁻¹, a zero-point energy of 48.3 meV per atom, and at 298 K an entropy of 27.6 and a heat capacity of 21.2 J/(K·mol of atoms). The lowest gap in the spectrum runs from 379 to 444 cm⁻¹.", "It's calculated as a metal, without LO–TO splitting, so if the real crystal has a gap, the top of each band of modes may be too low.", "The remaining notes are on the crystal's structure and ground state.", "The ground state's bands, in r²SCAN, touch or overlap only slightly, and that functional can close a real gap."]}, "run_times": {"this_property": ["Our DFT code, r²SCAN single point (15 atoms, 288 k-points): 17 s on 4 vCPUs (AMD EPYC).", "Our DFT code, r²SCAN single point, 80 runs: from 16 s (15 atoms, 800 k-points) to 3.7 min (30 atoms, 400 k-points) on 16 vCPUs, summing to 1.7 h.", "phonopy, phonon spectrum and thermal properties from given force constants (15 atoms): 2 s on 4 vCPUs (Intel Xeon).", "phonopy, phonon density of states from given force constants (15 atoms): 2 s on 4 vCPUs (Intel Xeon).", "phonopy, phonon dispersion from given force constants (15 atoms): 1 s on 4 vCPUs (Intel Xeon).", "Together these used 27 vCPU-hours."]}}